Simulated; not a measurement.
{"formula": "LiTlS2", "space_group": "I-42d", "property": "Bader charges", "method": {"name": "r²SCAN, with Bader's analysis of the density", "program": "our DFT code", "known_error": "In our tests on over 100 crystals, our DFT code's and VASP's mean charges of an element differed by 0.01 e in the median, and by about 0.3 e at most, in perchlorates, where our DFT code's match a calculation with all the electrons."}, "notes": ["A Bader charge is not an oxidation state: in a salt it's usually smaller, and in an alloy it also counts how the atoms share the space.", "Our own script averages the atoms' charges, and gives any maximum of the density on a bond between two like atoms of a non-metal or metalloid to those atoms.", "The values leave out spin–orbit coupling.", "The remaining notes are on the crystal's structure and ground state.", "The gap in r²SCAN is typically 20 to 30% too narrow, by our tests."], "structure": {"cell": {"a": 5.74, "c": 11.537}, "sites": [["Li", "4a", 0, 0, 0], ["Tl", "4b", 0, 0, 0.5], ["S", "8d", 0.233, 0.25, 0.125]], "relaxed_in": "r²SCAN", "starting_structure": "a calculated one, made by putting other elements into a structure from the Materials Project or the Crystallography Open Database and relaxing it with the learned potential PET-OMat"}, "values": {"mean_charges_e": {"Li": 0.88, "Tl": 0.96, "S": -0.92}, "mean_basin_volumes_Å3": {"Li": 3.6, "Tl": 24.3, "S": 33.6}}, "ground_state": {"method": "r²SCAN", "program": "our DFT code", "energy_above_hull_meV_per_atom": 0, "magnetic_order": "none"}, "run_times": {"this_property": ["Our DFT code, r²SCAN single point with Bader charges (8 atoms, 200 k-points): 14 s on 4 vCPUs (Intel Xeon)."]}}